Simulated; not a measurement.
{"stack_from_the_bottom_up": "Al-terminated CuAl2(110) | 4 atomic planes of Mo2N(001) | Al-terminated CuAl2(110)", "subject": "The electrical resistance and the adhesion of a thin crystalline layer between two conductors, as at the floor of a via in a chip's wiring.", "series": ["Conductors on both sides of 4 atomic planes of Mo2N(001) (what changes is the conductor, and with it the match of the lattices)", "Liners between two crystals of Al-terminated CuAl2(110) (what changes is the liner, which is one sheet, a film of about 1 nm, or a few such films)"], "method": {"structure": "Plane-wave PAW r²SCAN in our DFT code, at 0 K, with a smooth cutoff centred on 510 eV and no spin–orbit coupling. The slab has 265 atoms and 104 Å², with vacuum beyond it and a dipole correction. Its crystals share one plane lattice, at which each bulk was relaxed along the normal. Each lead's outer planes keep that bulk's spacing, and the upper ones move as one block. The rest was relaxed with 8 k-points in the plane and 0.2 eV of Gaussian smearing, without spin.", "search": "The learned potentials PET-MAD-XS and PET-MAD proposed forms, in 1,485 relaxations and short anneals. Those varied each crystal's translation and twin, and the number of each lead's atoms at its face (by whole formula units), which come from or go to its bulk. The first, independent searches ended 0.02 and 0.57 J/m² over PET-MAD's lowest, and others went on from their forms, so a lower one may well exist. r²SCAN relaxed 7 forms, and a further search followed. It held a compound lead's face at a fixed, higher count of atoms, in 4 separate runs on the same potentials, with 420 relaxations and anneals in all. Added atoms could reach further out by their own volume, but forms whose first layers mixed were set aside. One more start came from our earlier trials on this stack, with other seeds or settings. Searches like the first, with that room, went on from its lowest forms for 810 more. r²SCAN relaxed 19 new forms, and the lowest of all that kept both leads' crystals whole is given. The faces, their terminations and orientation, and the repeat were chosen, and not searched. The interfaces were kept sharp, so mixing and reaction weren't tried.", "resistance": "Landauer transmission at zero bias between two semi-infinite perfect crystals, from plane-wave PAW DFT in our DFT code, in r²SCAN, PBEsol and LAK (the meta-GGA of Lebeda, Aschebrock and Kümmel), all on one structure. The junction's potential comes from a slab of 415 atoms, with about 15 Å or more of each crystal, k-points that span 38 Å or more, a Gaussian smearing of 0.1 eV and no search for lower electronic states. Each crystal's potential comes from a bulk run of its own. The plane waves fade out smoothly around 510 eV in r²SCAN, 480 eV in PBEsol and 570 eV in LAK. The conductance per area, G, is averaged over the electrons' energies at 300 K, with the atoms at rest, and is summed over 50 inequivalent k-points in r²SCAN, on a fixed mesh of 12×8. With G₁ and G₂ the perfect crystals' ballistic conductances, the specific resistance is 1/G − (1/G₁ + 1/G₂)/2, a formula that takes the arriving electrons' directions to be randomised. 1 fΩ m² is 10⁻¹⁵ Ω m².", "adhesion": "The work of adhesion parts two materials. A bare lead is left with a perfect, pure face, for which any atoms come from or go to its bulk, and a film stays on its other side. Each half keeps the stack's plane lattice, and was shaken and relaxed by r²SCAN, with no search for reconstructions. The energies are single points with 18 k-points and 0.15 eV of smearing, extrapolated to none, each with a search for lower electronic states, which tries other magnetic orders in r²SCAN only. PBEsol and RPBE use r²SCAN's structures, scaled evenly to their own mean volume of the two leads."}, "checks_and_errors": {"resistance": "This method missed its lab check. On sharp joins of 27 pairs of elemental metals, the main method differed from the resistances measured in cold, mostly sputtered multilayers by a factor of 1.8 on average, with 16 too high, and several off by over threefold. A magnet counted by a quarter of the sum of its two spins' resistances. Without the 4 pairs that mix most in those samples the mean factor was 1.6. Where two pairs' measurements differ by over 75%, it ordered them rightly 83% of the time. Through a layer of h-BN it was many orders of magnitude under the one measurement, whose transferred sheet may not have been in clean contact. We found no usable measurement for a conducting liner, a residue or a compound's join. As a second code, SIESTA with TBtrans repeated 88 of our smaller junctions in PBEsol, on the same structures and by the same formula. Of those, 53 had a liner or residue, and 81 were drawn at random. It gave no result on 2 more. It hadn't finished 2 more. Our DFT code's whole resistance differed from SIESTA's by a median 1.9%, and by at most 17%.", "adhesion": "Works of adhesion missed our lab check, on 12 similar pairs, nearly all with Cu. Clean cells at 0 K differed from the measurements, most of which were made hot, by 99% of their size on average (10 too high).", "our_tests_of_these_stacks": "In 12 stacks, longer leads with refined k-points moved the resistance by under 4%, but by 9% through graphene. In eight, denser k-points moved the work by under 1%. Relaxing 4 Å more of each lead moved the work by up to 3%, and the resistance by up to 4% in six joins and by 5, 9 and 21% through three crystalline films. In 11 such stacks drawn at random, a search of twice the effort from another seed found a form over 0.01 J/m² lower once, by 0.08 J/m². The match matters more: Mo(001) | TiN(001) | Mo(001) had about three times the resistance and twice the adhesion with Mo[100] along TiN[110], atom for atom, as with their cube axes aligned, at 8:9 cells. ", "limits": "The film has no vacancies or grain boundaries, and its atoms are at rest, so it lacks a real film's own resistivity, and its resistance needn't rise with its thickness. A real liner is often amorphous, off its formula or oxidised. A small repeat has no widely spaced misfit dislocations, and fixes the crystals' orientation and strain."}, "layers_in_r²SCAN": {"lower CuAl2": {"crystal": "θ phase", "surface_cells": 5, "principal_strains_in_the_plane_percent": [1.7, 0.5], "strain_along_the_normal_percent": -0.9}, "Mo2N": {"crystal": "fcc metal with ordered N in half of its octahedral holes", "surface_cells": 6, "principal_strains_in_the_plane_percent": [-1.0, -3.2], "height_from_its_lowest_atom_to_its_highest_A": 6.88, "mean_and_largest_distance_of_an_atom_from_its_crystal's_site_A": [0.17, 0.36], "least_angle_between_its_closest_rows_of_metal_atoms_and_those_of_the_crystal_below_deg": 16}, "upper CuAl2": {"crystal": "θ phase", "surface_cells": 5, "principal_strains_in_the_plane_percent": [1.7, 0.5], "strain_along_the_normal_percent": -0.9, "least_angle_between_its_closest_rows_of_metal_atoms_and_those_of_the_crystal_below_deg": 16}, "atoms_added_to_the_lower_and_the_upper_lead's_perfect_face": [15, 18]}, "resistance": {"by_method": {"r²SCAN": {"specific_resistance_fOhm_m2": 3.53, "conductance_per_fOhm_m2": 0.215, "perfect_crystal's_ballistic_conductance_per_fOhm_m2": 0.893, "percent_of_channels_reflected": 75.9, "change_in_the_resistance_on_every_other_k_point_percent": 1.1}, "PBEsol": {"specific_resistance_fOhm_m2": 3.35, "conductance_per_fOhm_m2": 0.2258, "perfect_crystal's_ballistic_conductance_per_fOhm_m2": 0.924, "percent_of_channels_reflected": 75.6, "change_in_the_resistance_on_every_other_k_point_percent": 1.7}, "LAK": {"specific_resistance_fOhm_m2": 3.63, "conductance_per_fOhm_m2": 0.2095, "perfect_crystal's_ballistic_conductance_per_fOhm_m2": 0.876, "percent_of_channels_reflected": 76.1, "change_in_the_resistance_on_every_other_k_point_percent": 0.8}}, "range_across_methods_as_percent_of_their_mean": 8.2, "what_it_adds_to_a_via_of_10_by_10_nm_in_r²SCAN_ohm": 35.3}, "adhesion": {"lower CuAl2 | Mo2N": {"work_of_adhesion_J_m2": {"r²SCAN": 2.45, "PBEsol": 2.6, "RPBE": 1.89}, "work_functions_of_the_parted_faces_in_r²SCAN_eV": {"lower half": 4.38, "upper half": 3.68}}, "Mo2N | upper CuAl2": {"work_of_adhesion_J_m2": {"r²SCAN": 2.41, "PBEsol": 2.6, "RPBE": 1.88}, "work_functions_of_the_parted_faces_in_r²SCAN_eV": {"lower half": 3.67, "upper half": 4.38}}}, "other_low_forms": [{"r²SCAN_energy_over_the_given_form_J_m2": 0.011, "atoms_added_to_the_lower_and_the_upper_lead's_perfect_face": [18, 18], "r²SCAN_specific_resistance_fOhm_m2": 3.13, "doubts": ["Some of these results are doubtful; see the notes after them."], "notes_on_the_results": {"doubts": ["In r²SCAN: a crystal's potential in the slab strays from its bulk's by over 0.15 eV somewhere, so the slab may be too short."]}}], "with_copper_for_comparison": {"Cu(111) | 4 atomic planes of Mo2N(001) | Cu(111)": {"specific_resistance_fOhm_m2": {"r²SCAN": 2.49, "PBEsol": 2.43, "LAK": 2.53}, "work_of_adhesion_J_m2": {"r²SCAN": 2.37, "PBEsol": 2.6, "RPBE": 1.74}}}, "bonds_and_charges_in_r²SCAN": {"lower CuAl2 | Mo2N": {"spacing_of_the_two_first_layers_A": 1.88, "their_ranges_of_heights_A": [0.3, 0.55], "pairs_of_the_two_materials": {"Al-N": {"shortest_A": 1.98, "within_2.3_A": {"per_nm2": 3.8, "mean_A": 2.07}}, "Al-Mo": {"shortest_A": 2.55, "within_3.19_A": {"per_nm2": 39.4, "mean_A": 2.79}}, "Cu-N": {"shortest_A": 2.99}, "Cu-Mo": {"shortest_A": 2.85, "within_3.32_A": {"per_nm2": 4.8, "mean_A": 3.02}}}, "atoms_at_the_interface": {"lower CuAl2": {"Al": {"atoms": 10}}, "Mo2N": {"Mo": {"atoms": 12}, "N": {"atoms": 6}}}}, "Mo2N | upper CuAl2": {"spacing_of_the_two_first_layers_A": 1.88, "their_ranges_of_heights_A": [0.63, 0.51], "pairs_of_the_two_materials": {"N-Al": {"shortest_A": 2.02, "within_2.3_A": {"per_nm2": 3.8, "mean_A": 2.11}}, "N-Cu": {"shortest_A": 3.14}, "Mo-Al": {"shortest_A": 2.58, "within_3.19_A": {"per_nm2": 41.3, "mean_A": 2.81}}, "Mo-Cu": {"shortest_A": 2.84, "within_3.32_A": {"per_nm2": 3.8, "mean_A": 2.95}}}, "atoms_at_the_interface": {"Mo2N": {"Mo": {"atoms": 12}, "N": {"atoms": 6}}, "upper CuAl2": {"Al": {"atoms": 10}}}}, "the leads' deeper relaxed planes": {"lower CuAl2": {"Al": {"atoms": 20}, "Cu": {"atoms": 10}}, "upper CuAl2": {"Al": {"atoms": 20}, "Cu": {"atoms": 10}}}}, "notes": ["The given form has 15 atoms added to the lower CuAl2's perfect face and 18 atoms added to the upper CuAl2's perfect face. That takes diffusion, so a real interface needn't reach it. ", "In r²SCAN, PBEsol and LAK: a crystal's potential in the slab strays from its bulk's by over 0.15 eV somewhere, so the slab may be too short.", "The first layer of a lead with added atoms, whose spacing is given, ends at the widest gap in height that begins within 1 Å of its outermost atom."], "structure": {"about": "The relaxed slab. Its first 35 atoms and its next 35 are perfect crystal, which the lower and the upper lead continue.", "cell_A": [[8.4075, 0.0, 0.0], [-4.0576, 12.3785, 0.0], [0.0, 0.0, 44.0]], "atoms_A": [["Al", -1.032, 9.617, 10.704], ["Al", 3.084, 2.19, 10.704], ["Al", 3.143, 7.141, 10.704], ["Al", 3.201, 12.092, 10.704], ["Al", -1.09, 4.665, 10.704], ["Al", 4.616, 9.672, 9.35], ["Al", 0.325, 2.245, 9.35], ["Al", 0.383, 7.196, 9.35], ["Al", 0.442, 12.148, 9.35], ["Al", 4.558, 4.721, 9.35], ["Al", -2.447, 12.037, 9.35], ["Al", 1.669, 4.61, 9.35], ["Al", 1.728, 9.561, 9.35], ["Al", 5.844, 2.134, 9.35], ["Al", 5.902, 7.086, 9.35], ["Al", 3.201, 12.092, 7.996], ["Al", -1.09, 4.665, 7.996], ["Al", -1.032, 9.617, 7.996], ["Al", 3.084, 2.19, 7.996], ["Al", 3.143, 7.141, 7.996], ["Cu", 3.172, 9.617, 7.252], ["Cu", 7.288, 2.19, 7.252], ["Cu", -1.061, 7.141, 7.252], ["Cu", -1.003, 12.092, 7.252], ["Cu", 3.113, 4.665, 7.252], ["Cu", 5.259, 8.379, 7.245], ["Cu", 0.968, 0.952, 7.245], ["Cu", 1.026, 5.903, 7.245], ["Cu", 1.085, 10.855, 7.245], ["Cu", 5.201, 3.427, 7.245], ["Al", -3.119, 10.855, 6.5], ["Al", 0.997, 3.427, 6.5], ["Al", 1.055, 8.379, 6.5], ["Al", 5.171, 0.952, 6.5], ["Al", 5.23, 5.903, 6.5], ["Al", -3.102, 11.29, 35.924], ["Al", 1.014, 3.863, 35.924], ["Al", 1.072, 8.815, 35.924], ["Al", 5.188, 1.388, 35.924], ["Al", 5.247, 6.339, 35.924], ["Al", -0.343, 11.235, 37.278], ["Al", 3.773, 3.808, 37.278], ["Al", 3.832, 8.759, 37.278], ["Al", 7.948, 1.332, 37.278], ["Al", -0.401, 6.284, 37.278], ["Al", -1.687, 8.87, 37.278], ["Al", 2.429, 1.443, 37.278], ["Al", 2.487, 6.394, 37.278], ["Al", 2.546, 11.346, 37.278], ["Al", 6.662, 3.919, 37.278], ["Al", 1.072, 8.815, 38.632], ["Al", 5.188, 1.388, 38.632], ["Al", 5.247, 6.339, 38.632], ["Al", -3.102, 11.29, 38.632], ["Al", 1.014, 3.863, 38.632], ["Cu", 1.043, 6.339, 39.376], ["Cu", 1.102, 11.29, 39.376], ["Cu", 5.218, 3.863, 39.376], ["Cu", 5.276, 8.815, 39.376], ["Cu", 0.985, 1.388, 39.376], ["Cu", -1.044, 7.577, 39.384], ["Cu", 3.072, 0.15, 39.384], ["Cu", 3.13, 5.101, 39.384], ["Cu", 3.189, 10.053, 39.384], ["Cu", 7.305, 2.626, 39.384], ["Al", -1.015, 10.053, 40.128], ["Al", 3.101, 2.626, 40.128], ["Al", 3.16, 7.577, 40.128], ["Al", 7.276, 0.15, 40.128], ["Al", -1.073, 5.101, 40.128], ["Mo", 1.0, 2.494, 19.801], ["Mo", 5.193, 2.329, 20.062], ["Mo", -3.103, 10.652, 20.152], ["Mo", 1.089, 10.672, 20.168], ["Mo", 5.247, 6.548, 19.829], ["Mo", 1.055, 6.644, 19.882], ["N", 0.972, 0.4, 20.05], ["N", 5.179, 0.308, 19.933], ["N", 5.279, 8.551, 20.313], ["N", 1.075, 8.599, 20.352], ["N", 5.227, 4.521, 20.254], ["N", 1.021, 4.548, 20.29], ["Mo", 7.28, 0.338, 20.083], ["Mo", 3.076, 0.347, 20.098], ["Mo", 3.164, 8.551, 20.274], ["Mo", -1.015, 8.557, 20.253], ["Mo", 3.129, 4.484, 20.195], ["Mo", -1.083, 4.485, 20.153], ["Mo", 7.317, 2.371, 21.83], ["Mo", 3.085, 2.374, 21.834], ["Mo", 3.203, 10.688, 21.933], ["Mo", -1.012, 10.692, 21.944], ["Mo", 3.156, 6.519, 22.174], ["Mo", -1.061, 6.514, 22.187], ["N", 5.205, 2.345, 22.214], ["N", 0.996, 2.365, 22.074], ["N", 1.093, 10.639, 22.307], ["N", -3.108, 10.614, 22.325], ["N", 1.044, 6.504, 22.064], ["N", 5.254, 6.494, 22.047], ["Mo", 5.193, 0.297, 22.026], ["Mo", 0.963, 0.248, 22.065], ["Mo", 1.07, 8.571, 22.385], ["Mo", 5.278, 8.57, 22.344], ["Mo", 1.018, 4.433, 22.323], ["Mo", 5.234, 4.414, 22.29], ["Mo", 7.279, 0.315, 24.239], ["Mo", 3.074, 0.321, 24.261], ["Mo", 3.175, 8.598, 24.223], ["Mo", -1.035, 8.6, 24.249], ["Mo", 3.124, 4.387, 24.029], ["Mo", -1.075, 4.38, 24.066], ["N", 3.196, 10.655, 24.048], ["N", -1.008, 10.66, 24.077], ["N", 3.152, 6.475, 24.33], ["N", -1.059, 6.47, 24.346], ["N", 3.109, 2.323, 23.968], ["N", 7.302, 2.324, 23.97], ["Mo", 1.093, 10.573, 24.438], ["Mo", -3.113, 10.565, 24.449], ["Mo", 1.042, 6.48, 24.215], ["Mo", 5.256, 6.486, 24.197], ["Mo", 0.995, 2.305, 24.276], ["Mo", 5.209, 2.31, 24.351], ["Mo", 5.151, 0.254, 26.256], ["Mo", 1.0, 0.264, 26.248], ["Mo", 1.064, 8.428, 26.135], ["Mo", 5.276, 8.436, 26.155], ["Mo", 1.044, 4.441, 26.075], ["Mo", 5.212, 4.439, 26.096], ["N", 3.077, 0.235, 26.31], ["N", 7.28, 0.229, 26.286], ["N", -1.032, 8.388, 26.276], ["N", 3.17, 8.404, 26.255], ["N", -1.075, 4.431, 26.103], ["N", 3.125, 4.453, 26.051], ["Mo", -1.017, 10.515, 26.231], ["Mo", 3.198, 10.563, 26.212], ["Mo", -1.053, 6.382, 26.681], ["Mo", 3.145, 6.413, 26.666], ["Mo", 7.318, 2.294, 26.153], ["Mo", 3.095, 2.337, 26.113], ["Al", 5.217, 8.749, 30.37], ["Al", -3.115, 10.362, 27.978], ["Al", 0.928, 3.933, 30.285], ["Al", 3.193, 8.729, 28.252], ["Al", 5.301, 3.917, 30.323], ["Cu", 5.248, 6.326, 30.922], ["Cu", 3.186, 9.866, 31.116], ["Cu", 0.945, 1.478, 30.919], ["Cu", 1.044, 6.336, 30.9], ["Cu", 5.231, 1.473, 30.988], ["Cu", 3.125, 4.867, 30.992], ["Cu", 3.155, 6.762, 29.509], ["Cu", 7.312, 2.767, 31.09], ["Cu", -1.034, 7.796, 31.046], ["Cu", 3.081, 0.179, 30.943], ["Al", 3.136, 7.465, 31.894], ["Al", 7.279, 0.091, 31.672], ["Al", -1.045, 5.19, 31.872], ["Al", -1.004, 10.127, 31.916], ["Al", 3.07, 2.583, 31.973], ["Al", -2.455, 7.573, 33.08], ["Al", 1.633, 0.15, 33.05], ["Al", 1.684, 5.072, 33.095], ["Al", 1.725, 9.963, 33.109], ["Al", 5.892, 2.626, 33.108], ["Al", 4.524, 5.094, 33.069], ["Al", 4.625, 10.072, 33.084], ["Al", 0.364, 2.724, 33.109], ["Al", 0.411, 7.604, 33.107], ["Al", 4.51, 0.137, 33.071], ["Al", -1.042, 5.105, 34.504], ["Al", -0.998, 10.054, 34.529], ["Al", 3.082, 2.631, 34.572], ["Al", 3.131, 7.572, 34.518], ["Al", 7.275, 0.143, 34.404], ["Cu", 7.307, 2.613, 35.178], ["Cu", -1.047, 7.573, 35.188], ["Cu", 3.07, 0.151, 35.169], ["Cu", 3.132, 5.109, 35.193], ["Cu", 3.191, 10.063, 35.178], ["Cu", 5.227, 3.878, 35.153], ["Cu", 5.27, 8.808, 35.146], ["Cu", 0.969, 1.364, 35.19], ["Cu", 1.041, 6.337, 35.232], ["Cu", 1.114, 11.307, 35.194], ["Al", -1.105, 4.07, 28.163], ["Cu", 1.136, 11.193, 30.895], ["Al", 1.133, 8.751, 30.307], ["Al", 1.048, 6.378, 28.23], ["Al", 1.068, 10.337, 27.94], ["Cu", -0.993, 10.525, 29.398], ["Al", 5.246, 6.385, 28.225], ["Cu", 3.15, 11.185, 29.083], ["Al", -1.064, 8.357, 28.365], ["Cu", 3.128, 2.315, 29.473], ["Al", 1.079, 2.529, 27.869], ["Al", 5.148, 2.505, 27.856], ["Cu", -1.063, 5.987, 29.493], ["Al", 3.145, 4.421, 28.303], ["Al", 7.34, 1.305, 29.08], ["Al", 4.676, 0.233, 28.962], ["Cu", -3.144, 11.219, 30.819], ["Al", 1.631, 0.246, 28.904], ["Al", -0.837, 12.148, 16.189], ["Al", -0.984, 10.484, 18.372], ["Al", -1.071, 4.637, 16.218], ["Al", 3.114, 4.652, 16.157], ["Cu", 3.104, 2.189, 15.646], ["Cu", -1.029, 7.137, 15.748], ["Cu", 7.288, 2.184, 15.649], ["Cu", 3.115, 7.148, 15.745], ["Cu", 5.218, 3.566, 15.666], ["Cu", 5.176, 1.338, 17.124], ["Cu", 1.025, 5.811, 15.706], ["Cu", 0.975, 0.736, 15.573], ["Cu", 5.257, 8.466, 15.636], ["Al", 5.206, 1.078, 14.681], ["Al", 1.059, 8.426, 14.896], ["Al", 0.987, 3.367, 14.635], ["Al", -3.14, 10.792, 14.612], ["Al", 5.253, 6.005, 14.603], ["Al", 2.395, 0.936, 13.531], ["Al", -1.673, 8.433, 13.601], ["Al", 6.656, 3.49, 13.53], ["Al", 2.476, 10.895, 13.593], ["Al", 2.425, 5.914, 13.58], ["Al", 3.808, 3.464, 13.557], ["Al", -0.27, 10.899, 13.618], ["Al", -0.405, 5.869, 13.57], ["Al", 7.928, 0.87, 13.522], ["Al", 3.787, 8.421, 13.604], ["Al", 0.976, 3.434, 12.051], ["Al", -3.133, 10.863, 12.029], ["Al", 5.25, 5.893, 12.021], ["Al", 5.186, 0.923, 12.066], ["Al", 1.058, 8.397, 12.224], ["Cu", 1.025, 5.927, 11.472], ["Cu", 0.97, 0.964, 11.422], ["Cu", 5.258, 8.375, 11.467], ["Cu", 5.2, 3.412, 11.446], ["Cu", 1.082, 10.835, 11.459], ["Cu", 3.109, 4.665, 11.47], ["Cu", -1.002, 12.091, 11.459], ["Cu", -1.046, 7.179, 11.457], ["Cu", 7.283, 2.18, 11.417], ["Cu", 3.163, 9.593, 11.451], ["Al", 1.064, 4.74, 18.192], ["Cu", 3.092, 9.717, 15.81], ["Al", 3.087, 12.181, 16.336], ["Al", 7.247, 2.451, 18.21], ["Al", 3.153, 10.421, 18.38], ["Cu", -3.13, 10.725, 17.027], ["Al", 3.147, 2.492, 18.217], ["Cu", 1.09, 10.729, 17.022], ["Al", 1.057, 0.495, 18.078], ["Cu", 5.242, 6.332, 16.969], ["Al", -1.029, 6.574, 18.261], ["Al", 3.128, 6.57, 18.263], ["Cu", 0.991, 2.763, 16.965], ["Al", 5.203, 4.301, 18.207], ["Al", 1.037, 8.283, 17.575], ["Cu", -0.962, 9.691, 15.83], ["Al", 5.294, 8.568, 18.162]]}, "run_times": ["r²SCAN relaxation of a bulk crystal, in our DFT code, 2 runs (6 atoms): 15 to 16 s each on 16 vCPUs (AMD EPYC).", "r²SCAN relaxation of a bulk crystal, in our DFT code (6 atoms): 15 s on 8 vCPUs (AMD EPYC).", "r²SCAN relaxation of the bulk crystals on their common plane lattice, in our DFT code (6 atoms): 185 s on 16 vCPUs (Intel Xeon).", "search for the stack's forms with the learned potentials PET-MAD-XS and PET-MAD, 8 runs (232 to 262 atoms): 890 to 4,726 s each on 16 vCPUs (AMD EPYC, Intel Xeon).", "r²SCAN relaxation of the stack, in our DFT code, 23 runs (241 to 268 atoms): 21 to 103 s each on one H100.", "r²SCAN single point of a strained bulk crystal, in our DFT code, 2 runs (6 atoms): 200 to 297 s each on 16 vCPUs (Intel Xeon, Intel Xeon Platinum 8259CL).", "r²SCAN relaxation of the stack, in our DFT code, 3 runs (238 to 244 atoms): 1,266 to 3,336 s each on 32 vCPUs (AMD EPYC).", "search at one count of a lead's atoms with the learned potentials PET-MAD-XS and PET-MAD, 4 runs (247 to 268 atoms): 1,356 to 2,030 s each on 16 vCPUs (Intel Xeon).", "r²SCAN single point, in our DFT code, 6 runs (167 to 268 atoms): 103 to 151 s each on one H100.", "r²SCAN relaxation of one of the parted halves, in our DFT code, 4 runs (80 to 170 atoms): 15 to 41 s each on one H100.", "r²SCAN single point, in our DFT code, 2 runs (80 atoms): 800 to 801 s each on 16 vCPUs (AMD EPYC).", "PBEsol relaxation of a bulk crystal, in our DFT code, 2 runs (6 atoms): 12 to 13 s each on 16 vCPUs (AMD EPYC).", "PBEsol single point, in our DFT code, 2 runs (80 atoms): 618 s each on 16 vCPUs (Intel Xeon).", "RPBE relaxation of a bulk crystal, in our DFT code, 2 runs (6 atoms): 21 s each on 16 vCPUs (AMD EPYC).", "RPBE single point, in our DFT code, 2 runs (80 atoms): 329 to 498 s each on 16 vCPUs (AMD EPYC, Intel Xeon).", "PBEsol single point, in our DFT code, 4 runs (167 to 265 atoms): 53 to 71 s each on one H100.", "RPBE single point, in our DFT code, 4 runs (167 to 265 atoms): 50 to 71 s each on one H100.", "PBEsol single point of a strained bulk crystal, in our DFT code, 2 runs (6 atoms): 64 to 88 s each on 16 vCPUs (AMD EPYC, Intel Xeon Platinum 8488C).", "RPBE single point of a strained bulk crystal, in our DFT code, 2 runs (6 atoms): 57 to 66 s each on 16 vCPUs (AMD EPYC, Intel Xeon).", "r²SCAN transmission in our DFT code, 3 runs (388 to 418 atoms): 183 to 206 s each on one H100.", "PBEsol transmission in our DFT code, 2 runs (388 to 415 atoms): 163 to 172 s each on one H100.", "LAK transmission in our DFT code, 2 runs (388 to 415 atoms): 210 to 239 s each on one H100."]}